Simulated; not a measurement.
{"formula": "LaHfO2N", "space_group": "I2_12_12_1", "property": "Pockels effect", "method": {"name": "r²SCAN perturbation theory for χ⁽²⁾, the Raman tensors, the Born charges and the vibrations at Γ, in a clamped cell at 0 K and at low optical frequency", "program": "The DFT code, with our own scripts for combining those by Veithen, Gonze and Ghosez's formula", "known_error": "In our tests on ten bulk crystals with gaps over 1.5 eV in r²SCAN, a main entry was typically 16% from the measured one and 0.6 to 1.3 times it, but three or four times off against films of AlN and GaN, and other entries were rougher."}, "notes": ["r is in Voigt's notation, with x, y and z along a, b and c. Symmetry gives the entries that aren't listed, and all change sign in the inverted crystal.", "Each largest value is over all polarisations of the light and directions of the field. The field's sense, which isn't given, is the one that makes r positive, and its parts' signs follow that.", "A field E changes the refractive index n by −n³rE/2.", "A direction in square brackets is a lattice vector's.", "The values leave out spin–orbit coupling.", "The remaining notes are on the crystal's structure and ground state.", "The gap in r²SCAN is typically 20 to 30% too narrow, by our tests."], "structure": {"cell": {"a": 5.856, "b": 5.864, "c": 8.102}, "sites": [["La", "4a", 0.2302, 0, 0.25], ["Hf", "4b", 0.25, 0.5156, 0], ["O", "4a", 0.6464, 0, 0.25], ["O", "4c", 0, 0.25, 0.055], ["N", "4c", 0, 0.25, 0.4389]], "relaxed_in": "r²SCAN", "starting_structure": "a guess, made by putting other elements into another crystal's structure, and relaxing or resizing it with learned potentials"}, "values": {"largest_r_pm_per_V": 5.1, "largest_n3r_pm_per_V": 71.9, "largest_n3r_over_the_permittivity_along_the_field_pm_per_V": 1.6, "of_the_largest_r": {"light_polarised": "at θ = 45° from z and φ = 0° from x", "field": "along b", "electrons_part_pm_per_V": 0.85, "ions_part_pm_per_V": 4.25, "clamped_permittivity_along_the_field": 55.6, "vibrations_that_give_most": [{"frequency_cm-1": 91, "part_pm_per_V": 1.94, "kinetic_energy": "50% on La, 35% on O and 14% on Hf"}, {"frequency_cm-1": 246, "part_pm_per_V": 1.21, "kinetic_energy": "62% on O and 28% on N"}]}, "of_the_largest_n3r_over_the_permittivity": {"light_polarised": "along [110]", "field": "along c", "refractive_index": 2.441, "r_pm_per_V": 4.25, "electrons_part_pm_per_V": 0.81, "ions_part_pm_per_V": 3.44, "clamped_permittivity_along_the_field": 38.8, "vibrations_that_give_most": [{"frequency_cm-1": 195, "part_pm_per_V": 1.92, "kinetic_energy": "55% on Hf, 23% on O and 17% on N"}, {"frequency_cm-1": 241, "part_pm_per_V": 1.49, "kinetic_energy": "52% on Hf, 29% on O and 16% on N"}]}, "r_pm_per_V": {"r52": 5.1, "r63": 4.25, "r41": 2.03}, "electrons_parts_pm_per_V": {"r52": 0.85, "r63": 0.81, "r41": 0.91}, "ions_parts_pm_per_V": {"r52": 4.25, "r63": 3.44, "r41": 1.11}, "refractive_indices_for_light_polarised": {"along a": 2.487, "along b": 2.398, "along c": 2.345}}, "ground_state": {"method": "r²SCAN", "program": "dft", "energy_above_hull_meV_per_atom": 4, "magnetic_order": "none"}, "notes_on_the_results": {"notes": ["The electrons' response keeps r²SCAN's own gap, which is about 2.9 eV on its k-mesh, though a mesh can miss the band edges. The cell is clamped, as above its acoustic resonances, so the part that a piezoelectric strain adds is left out.", "The product n³r is largest for about the same light and field as r."]}, "run_times": {"this_property": ["r²SCAN DFPT Raman tensors and χ⁽²⁾ with their ground state (10 atoms, 3×3×3 k-mesh, 5×5×5 k-mesh for the density and further k-points of its own for the field's response): 87 s on 16 vCPUs (Intel Xeon).", "r²SCAN DFPT Γ-point phonons, permittivity and Born charges with their ground state (10 atoms, 4×4×4 k-mesh, further k-points of its own for the field's response): 39 s on 16 vCPUs (Intel Xeon).", "Together these used 34 vCPU-minutes."]}}